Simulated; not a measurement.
{"formula": "Dy4Bi2S9", "space_group": "Pnma", "property": "refractive index and optical absorption", "method": {"name": "r²SCAN by independent particles, moved to HSE06's gap, without excitons, local fields, phonons or spin–orbit coupling", "program": "our DFT code", "known_error": "We have no test with 4f electrons held in the core, and in our tests on 54 other crystals with direct gaps over 1.2 eV, it missed the refractive index measured below the gap by 3% on average."}, "notes": ["If p, d or f levels of Bi form a band edge, spin–orbit coupling mixes them, which can brighten a weak or forbidden transition, though not one that parity forbids, and can shrink the spread between polarisations. The 4f electrons of Dy are held in the core, so every transition from or to them is missing, and the real crystal can absorb light below these onsets.", "The onsets share the error of HSE06's gap. In our tests on six semiconductors with 4f electrons in the core, HSE06's gap was narrower than the measured one, mostly an edge of absorption, by 0.35 eV on average and by up to 0.6.", "The remaining notes are on the crystal's structure and ground state.", "Dy is calculated as trivalent, with its 4f electrons held in the core, so their moment and levels are left out. Its PAW file is pslibrary's, regenerated with an added f projector that was set by agreement with VASP.", "The ground state's values with spin–orbit coupling are our DFT code's without it, plus the changes that VASP finds in r²SCAN, since our DFT code can't add it with our PAW files that hold 4f electrons in the core."], "caution": "Some of these results are doubtful; see the notes after them.", "values": {"refractive_index_at_long_wavelengths": 2.98, "electronic_permittivity": 8.88, "refractive_index_at_589_nm": 3.39, "refractive_index_at_589_nm_by_polarisation": {"along a": 3.53, "along b": 3.3, "along c": 3.33}, "birefringence_at_long_wavelengths": 0.148, "birefringence_at_589_nm": 0.235, "abbe_number": null, "onset_of_direct_absorption_at_1_per_μm_eV": 2.08, "onset_above_band_gap_eV": 0.39, "onset_of_direct_absorption_at_10_per_μm_eV": 2.69, "direct_absorption_at_589_nm_per_μm": 1.1, "efficiency_of_an_ideal_solar_cell_0.5_μm_thick_by_direct_absorption_percent": 17.7}, "structure": {"cell": {"a": 28.126, "b": 3.813, "c": 12.531}, "sites": [["Dy", "4c", 0.059, 0.25, 0.2416], ["Dy", "4c", 0.1884, 0.25, 0.1166], ["Dy", "4c", 0.303, 0.25, 0.9343], ["Dy", "4c", 0.3188, 0.25, 0.264], ["Bi", "4c", 0.0654, 0.25, 0.5688], ["Bi", "4c", 0.4337, 0.25, 0.4382], ["S", "4c", 0.139, 0.25, 0.9015], ["S", "4c", 0.1482, 0.25, 0.3283], ["S", "4c", 0.163, 0.25, 0.5948], ["S", "4c", 0.2561, 0.25, 0.7394], ["S", "4c", 0.2701, 0.25, 0.4703], ["S", "4c", 0.3836, 0.25, 0.6283], ["S", "4c", 0.4255, 0.25, 0.2119], ["S", "4c", 0.4639, 0.25, 0.8909], ["S", "4c", 0.4942, 0.25, 0.6206]], "relaxed_in": "r²SCAN", "starting_structure": "a calculated one from the Materials Project"}, "ground_state": {"method": "r²SCAN", "program": "our DFT code", "energy_above_hull_meV_per_atom": 49, "magnetic_order_without_4f_moments": "none"}, "notes_on_the_results": {"notes": ["Every transition is moved up by 0.43 eV, which makes the least direct gap 1.73 eV, as in HSE06. The band gap in HSE06 is 1.69 eV, and without phonons nothing is absorbed between the two.", "The transition across r²SCAN's least direct gap, at Γ, is forbidden or nearly so: its Kane energy 2|p|²/m is under 0.01 eV. The first transition at that point whose mean Kane energy is 1 eV or more lies 0.86 eV higher.", "Direct absorption that is under 1 per μm, but can still matter in a thick piece, begins at the least direct gap of 1.73 eV.", "Some polarisation reaches 1 per μm at 1.96 eV, and at 2.23 eV all of them do, a spread of 0.27 eV. By axis, it is first reached at 1.96 eV along a, 2.23 eV along b and 2.17 eV along c.", "Up to 9 eV, the mean ε₂, smoothed by 0.1 eV, has a peak of 13 at 4.5 eV.", "Light of 589 nm lies above the direct gap, so the index there is the real part of a complex one, which we haven't tested and which can change fast with the wavelength. The mean index rises by 0.4186 from 656 to 486 nm, for an Abbe number of 5.7, which doesn't count, since the crystal absorbs at or near those wavelengths.", "Sunlight (AM1.5G) offers 22.7 mA/cm² above the band gap of 1.69 eV, of which a film 500 nm thick on a mirror, with no reflection at its front, absorbs 14.0. With only the radiative loss of a perfect absorber with that gap, a film's efficiency would be 17.7%.", "The remaining notes are on the crystal's structure and ground state.", "The crystal's relaxation moved far from the starting structure.", "Spin–orbit coupling narrows the gap in r²SCAN little, if at all. In our tests on such compounds of Pb, Bi or Po, that gap was typically 20 to 30% narrower than HSE06's, which may itself be too wide."]}, "run_times": {"this_property": ["Our DFT code, HSE06 single point with band energies (60 atoms, 6 k-points, bands at 5 k-points): 47 min on 32 vCPUs (Intel Xeon).", "Our DFT code, r²SCAN single point with independent-particle optics (60 atoms, 16 k-points, 585 bands, k·p interpolation between the k-points): 4.2 min on 16 vCPUs (Intel Xeon).", "Our DFT code, r²SCAN single point with independent-particle optics (60 atoms, 16 k-points, 1 k-point for the optics, 165 empty bands): 90 s on 16 vCPUs (Intel Xeon).", "Together these used 27 vCPU-hours."]}}